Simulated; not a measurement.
{"formula": "Tb5Au2Sb", "space_group": "I4/mcm", "property": "Bader charges", "method": {"name": "r²SCAN, with Bader's analysis of the density", "program": "our DFT code", "known_error": "In our tests on ten compounds of lanthanides with 4f in the core, our DFT code's charge on the lanthanide was 0.03 to 0.08 e higher than VASP's, and no other element's differed by more."}, "notes": ["Sites are numbered by element in the order of the structure's list, and are given only where an element's atoms differ by 0.05 e or more.", "A Bader charge is not an oxidation state: in a salt it's usually smaller, and in an alloy it also counts how the atoms share the space.", "Our own script averages the atoms' charges, and gives any maximum of the density on a bond between two like atoms of a non-metal or metalloid to those atoms.", "Electrons between the atoms, as in an electride, count as an atom's unless the density has a maximum there.", "The values leave out spin–orbit coupling.", "The remaining notes are on the crystal's structure and ground state.", "Tb is calculated as trivalent, with its 4f electrons held in the core, so their moment and levels are left out. Its PAW file is pslibrary's, regenerated with an added f projector that was set by agreement with VASP.", "The ground state's values with spin–orbit coupling are our DFT code's without it, plus the changes that VASP finds in r²SCAN, since our DFT code can't add it with our PAW files that hold 4f electrons in the core."], "values": {"mean_charges_e": {"Tb": 1.31, "Au": -2.22, "Sb": -2.02}, "charges_of_unlike_sites_e": {"Tb1": 1.46, "Tb2": 1.27}, "mean_basin_volumes_Å3": {"Tb": 20.7, "Au": 33.2, "Sb": 41.3}, "electrons_outside_the_atoms_per_formula_unit": null}, "structure": {"cell": {"a": 8.084, "c": 13.001}, "sites": [["Tb", "4c", 0, 0, 0], ["Tb", "16l", 0.1556, 0.6556, 0.1421], ["Au", "8h", 0.3633, 0.8633, 0], ["Sb", "4a", 0, 0, 0.25]], "relaxed_in": "r²SCAN", "starting_structure": "a calculated one from the Materials Project"}, "ground_state": {"method": "r²SCAN", "program": "our DFT code", "energy_above_hull_meV_per_atom": 12, "magnetic_order_without_4f_moments": "none"}, "notes_on_the_results": {"notes": ["The density has maxima away from the nuclei, whose electrons belong to no atom.", "Some maxima of the density away from the nuclei are so faint that a small change of the density could remove them, so we give no value for the electrons outside the atoms. Summed over a formula unit's atoms, the charges equal the number of those electrons, so the mean charges share that doubt.", "The remaining notes are on the crystal's structure and ground state.", "In r²SCAN the crystal came out without moments, but a metal with much Tb can have a lower state with weak 5d moments, as the element has. Its formation energy, and any height above the hull, would then be slightly too high."]}, "run_times": {"this_property": ["Our DFT code, r²SCAN single point with Bader charges (16 atoms, 200 k-points): 45 s on 4 vCPUs (AMD EPYC)."]}}